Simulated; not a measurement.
{"formula": "PbFeO(BO3)", "space_group": "Pnma", "property": "relaxed structure and ground state", "method": {"name": "r²SCAN+rVV10", "program": "dft", "spin_orbit_shift_from": {"band gap": "r²SCAN+rVV10+SOC", "formation energy": "r²SCAN+rVV10+SOC"}, "in_general": "The crystal is relaxed with density functional theory in a plane-wave PAW code, using r²SCAN+rVV10, with spin. That is r²SCAN, a meta-GGA functional, with the nonlocal rVV10 term for dispersion forces. DFT starts from a learned potential's guess (PET-MAD or PET-OMat) where that lies near the starting structure, and from the starting structure too where the guess goes far. A few collinear magnetic orders are tried wherever a moment survives, and the relaxation keeps the starting symmetry unless such an order lowers it. All this is at 0 K, for perfectly ordered crystals, without zero-point energy, spin–orbit coupling or a Hubbard U."}, "structure": {"cell": {"a": 6.854, "b": 5.945, "c": 8.462}, "sites": [["Pb", "4c", 0.0495, 0.25, 0.3548], ["Fe", "4a", 0, 0, 0], ["B", "4c", 0.2808, 0.25, 0.7663], ["O", "4c", 0.189, 0.25, 0.9112], ["O", "4c", 0.3918, 0.25, 0.3883], ["O", "8d", 0.1711, 0.5486, 0.1947]], "relaxed_in": "r²SCAN+rVV10", "starting_structure": "a measured one from the Crystallography Open Database", "before_relaxation": {"space_group": "Pnma", "cell": {"a": 7.009, "b": 5.941, "c": 8.334}, "sites": [["Pb", "4c", 0.0562, 0.25, 0.357], ["Fe", "4a", 0, 0, 0], ["B", "4c", 0.28, 0.25, 0.7657], ["O", "4c", 0.182, 0.25, 0.9106], ["O", "4c", 0.3929, 0.25, 0.3845], ["O", "8d", 0.1697, 0.5494, 0.195]]}}, "values": {"volume_Å3_per_atom": 12.31, "density_g_per_cm3": 6.51, "formation_energy_eV_per_atom": -1.949, "cohesive_energy_eV_per_atom": 5.62, "band_gap_eV": 1.54, "least_direct_gap_eV": 1.56, "formation_energy_with_spin_orbit_eV_per_atom": -1.908, "band_gap_with_spin_orbit_eV": 1.53, "magnetic_order": "antiferromagnetic", "net_spin_moment_μB_per_formula_unit": 0.0, "largest_atomic_spin_moment_μB": 3.81}, "measured": ["Measured at an unlisted temperature: a = 7.009 Å, b = 5.941 Å and c = 8.334 Å (Park et al., Chemistry of Materials, 2003; COD 4000265). The relaxed volume is 0.6% smaller. In the measured cell, the relaxed fractional coordinates put every atom within 0.05 Å of its measured place."], "notes_on_the_results": {"notes": ["Relaxed PbFeO(BO₃): space group Pnma, 28 atoms in the primitive cell, 12.31 Å³ per atom, 6.51 g/cm³", "Neighbours: Pb has 4 O (1 at 2.32, 1 at 2.36 and 2 at 2.38 Å) [PbO₄, all to one side, with angles of 70, 74, 96 and 125°]. Fe has 6 O (2 at 1.91, 2 at 2.04 and 2 at 2.11 Å) [FeO₆ octahedron, uneven bonds, angles 82 to 98°]. B has 3 O at 1.38 Å. O1 has 1 B at 1.38 Å and 2 Fe at 2.11 Å. O2 has 2 Fe at 1.91 Å (102° apart) and 2 Pb at 2.32 and 2.36 Å. O3 has 1 B at 1.38 Å, 1 Fe at 2.04 Å (B–O–Fe 128°) and 1 Pb at 2.38 Å. The shortest Fe–Fe distance is 2.97 Å, Pb–Fe 3.37 Å and Pb–Pb 3.86 Å.", "Formation energy: −1.949 eV per atom, from fcc Pb (space group Fm-3m), ferromagnetic bcc Fe (space group Im-3m), α-rhombohedral B (space group R-3m) and O₂ molecules.", "Magnetism: antiferromagnetic, with no net moment. Spins are opposed in all of the Fe–Fe pairs at 2.97 Å. The spins form alternating (010) layers, 3.0 Å apart. The moments within atomic spheres, whose radii are about 0.4 of each atom's shortest bond and so grow with it, are Fe ±3.81, O3 ±0.06 μB.", "This is the lowest state found from 15 collinear starts. On the structure relaxed from parallel spins, rougher runs with fewer k-points give the states these energies in meV per Fe, by the share of Fe–Fe pairs that are opposed: this order (all at 2.98 Å, none at 5.44 Å and none at 6.90 Å), −71; all at 2.98 Å, half at 5.44 Å and all at 6.90 Å, −61; all at 2.98 Å, half at 5.44 Å and none at 6.90 Å, −61; all at 2.98 Å, all at 5.44 Å and none at 6.90 Å, −51; parallel, 0. With each relaxed and with the full k-points, this state lies 78 meV per Fe below parallel spins. The list leaves out further states, from −44 up.", "Band gap (r²SCAN+rVV10): 1.54 eV, indirect, from the zone-boundary point k = (0.5, 0.5, 0.5) to Γ. The least direct gap is 1.56 eV, at the zone-boundary point k = (0, 0.5, 0). Here k is in the reciprocal axes of the conventional cell.", "Band gap in r²SCAN+rVV10, with spin–orbit coupling: 1.53 eV, against 1.54 eV without it.", "Spin moments in μB with the coupling (and without it, on the same k-mesh), given without their signs, and started from the ground state's own along c: Fe 3.81 (3.81). Orbital moments aren't counted.", "In r²SCAN+rVV10 the coupling raises the formation energy by 0.041 eV per atom, to −1.908."]}, "run_times": {"this_calculation": ["The learned potential PET-OMat, first guess at the structure, which DFT may not use (28 atoms): 12 s on 4 vCPUs (Intel Xeon).", "r²SCAN+rVV10 single point, 14 runs: from 11 s (28 atoms, 36 k-points, light settings) to 81 s (28 atoms, 120 k-points, spin-polarised) on 4 vCPUs, summing to 10 min.", "r²SCAN+rVV10 single point, 9 runs (spin-polarised): from 6 s (28 atoms, 24 k-points) to 27 s (56 atoms, 3×3×3 k-mesh, light settings) on 16 vCPUs (AMD EPYC), summing to 2.2 min.", "r²SCAN+rVV10 single point (28 atoms, 120 k-points, spin-polarised): 3 s on one H100 GPU.", "r²SCAN+rVV10 relaxation (28 atoms, 36 k-points, spin-polarised, 8 steps): 5 s on one H100 GPU.", "r²SCAN+rVV10 relaxation, 2 runs (28 atoms, spin-polarised): 34 s (72 k-points, 2 steps) and 48 s (36 k-points, 8 steps) on 4 vCPUs (Intel Xeon 6975P-C).", "r²SCAN+rVV10 single point with band energies, 2 runs (28 atoms, 120 k-points, spin-polarised): 23 s (bands at 50 k-points) and 85 s (bands at 74 k-points) on 16 vCPUs.", "r²SCAN+rVV10+SOC single point with band energies (28 atoms, 24 k-points, bands at 12 k-points): 1.7 min on 16 vCPUs (AMD EPYC).", "Together these used 2.3 vCPU-hours and 9 s of an H100."]}}